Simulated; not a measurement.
{"formula": "LaMo3(BO3)4", "space_group": "R32", "property": "band gap", "method": {"name": "HSE06, without phonons or spin–orbit coupling", "program": "dft", "known_error": "In our one test on a magnet of a 4d or 5d metal HSE06's gap was about 2 eV wider than the measured one, and in 44 magnetic insulators of 3d metals it missed by 0.7 eV on average."}, "notes": ["Whether the gap is direct is judged in the zone of the magnetic cell, which is twice as large as the crystal's primitive cell and folds its bands.", "Excitations within a partly filled d shell can absorb light far below this gap.", "An atomic sphere holds only a third to three quarters of a 4d or 5d ion's spin.", "The remaining notes are on the crystal's structure and ground state.", "The gap in r²SCAN+U may be too narrow, but a U on Mo or W can also open a gap in a crystal that is really a metal.", "r²SCAN+U can choose the wrong magnetic order, or give one to a crystal that really has none."], "caution": "Some of these results are doubtful; see the notes after them.", "values": {"band_gap_eV": 3.97, "gap_type": "indirect", "least_direct_gap_eV": 4.02, "sizes_of_the_largest_moments_within_atomic_spheres_μB": {"Mo": 1.74}}, "structure": {"cell": {"a": 9.876, "c": 8.031}, "sites": [["La", "3a", 0, 0, 0], ["Mo", "9d", 0.5529, 0, 0], ["B", "3b", 0, 0, 0.5], ["B", "9e", 0.4443, 0, 0.5], ["O", "9e", 0.5847, 0, 0.5], ["O", "9e", 0.8608, 0, 0.5], ["O", "18f", 0.0231, 0.2149, 0.1783]], "relaxed_in": "r²SCAN+U (U = 2.7 eV on Mo)", "starting_structure": "a calculated one from the Alexandria database"}, "ground_state": {"method": "r²SCAN+U", "program": "dft", "energy_above_hull_meV_per_atom": 27, "band_gap_eV": 3.91, "magnetic_order": "antiferromagnetic"}, "notes_on_the_results": {"notes": ["HSE06 can hold up moments and open a false gap in a compound of a 4d or 5d metal that is really a metal, as many ruthenates and molybdates are.", "The remaining notes are on the crystal's structure and ground state.", "A U works against bonds between atoms of Mo or W, and favours moments in their place: in our tests with r²SCAN, it removed the pairs of MoO₂'s measured structure, and took the real La₂Mo₂O₇ from 9 to 67 meV per atom above the hull. Here such atoms have moments and lie near enough to bond, so those moments, the structure and any gap may be false, and the crystal may seem more stable than it is."]}, "run_times": {"this_property": ["HSE06 single point with band energies (40 atoms, 12 k-points, bands at 6 k-points, spin-polarised): 2.3 min on 16 vCPUs (AMD EPYC).", "PBEsol+U single point (40 atoms, 9 k-points, spin-polarised): 24 s on 4 vCPUs (AMD EPYC).", "HSE06 single point (40 atoms, 12 k-points, spin-polarised): 5.0 min on 16 vCPUs (AMD EPYC).", "Together these used 2.0 vCPU-hours."]}}